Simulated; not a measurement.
{"formula": "W3Mo", "space_group": "Cmcm", "property": "orbital make-up of the electronic states", "method": {"name": "r²SCAN, with Löwdin's projections of the states", "program": "our DFT code", "known_error": "In our tests on 61 crystals, our DFT code and VASP agreed within 0.05 eV on a centre and 1 point on a share nine times in ten, but another choice of orbitals often changes a share by 10 to 60% of itself, and typically moves a centre by 0.1 eV, or by 0.3 for an early metal's d and 0.7 for a metal's p."}, "notes": ["Our DFT code projects the states on free atoms' orbitals, made orthogonal by Löwdin's method, and our own script averages over energy, so counts and shares are approximate.", "A shell's centre is the mean energy of the middle 80% of its filled states, over all its element's atoms, and its marks are the means around their 10% and 90% points. Its count includes its share of the bonds, so a formally empty shell has one too.", "Energies are from the Fermi level, and states are counted down to −17 eV. A shell may have gaps between its marks, so its centre is a mean and needn't be a level. Weight in a distant band can pull a mark far out, and the centre too.", "Densities of states are of both spins, and are converged to about 5%, except beside narrow peaks and in dips. Those at the Fermi level are averaged over about 0.1 eV, so beside a steep edge they take in its tail.", "The rest of the states lies in shells that aren't named, such as most elements' outer s, or in no orbital, as between the atoms. Most metals' empty p shells aren't projected on, so their neighbours' counts and shares take in part of that weight.", "These states are calculated without spin–orbit coupling, which would split W 5d."], "structure": {"cell": {"a": 6.323, "b": 8.954, "c": 4.475}, "sites": [["W", "4c", 0, 0.1246, 0.25], ["W", "8g", 0.2496, 0.375, 0.25], ["Mo", "4c", 0, 0.6254, 0.25]], "relaxed_in": "r²SCAN", "starting_structure": "a calculated one from the Alexandria database"}, "values": {"filled_shells": {"W 5d": {"electrons_per_atom": 4.9, "centre_eV": -3.17, "lower_mark_eV": -5.3, "upper_mark_eV": -1.3}, "Mo 4d": {"electrons_per_atom": 5.2, "centre_eV": -3.11, "lower_mark_eV": -5.3, "upper_mark_eV": -1.2}}, "states_at_the_fermi_level_per_eV_per_atom": 0.4, "mean_states_per_eV_per_atom_in_ranges_from_the_fermi_level": {"−1.5 to 0 eV": 0.48, "−0.3 to 0 eV": 0.46, "0 to 0.3 eV": 0.42, "0 to 1.5 eV": 0.7}, "shares_at_the_fermi_level_percent": {"W 5d": 60, "Mo 4d": 26, "the rest": 13}, "states_at_the_fermi_level_per_eV_per_atom_of_its_element": {"W 5d": 0.32, "Mo 4d": 0.42}}, "ground_state": {"method": "r²SCAN", "program": "our DFT code", "energy_above_hull_meV_per_atom": 2, "magnetic_order": "none"}, "notes_on_the_results": {"notes": ["Within 1.5 eV of the Fermi level the density of states, per eV and atom and averaged over about 0.1 eV, is highest (0.99) at the upper end of that range. Within 1.5 eV of the Fermi level it is lowest (0.32) at −0.60 eV."]}, "run_times": {"this_property": ["Our DFT code, r²SCAN single point with density of states (8 atoms, 392 k-points, 2,535-point k-mesh for the density of states): 18 s on 16 vCPUs (AMD EPYC)."]}}